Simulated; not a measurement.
{"material": "perovskite SrTiO₃ with 1 Ba for Sr in 4 formula units, as a (001) film at 0% biaxial strain", "wanted": "its permittivity, soft modes and gap, as a capacitor's dielectric", "series": ["perovskite SrTiO₃ with n times 1 Ba for Sr, with its cations in a quasi-random order, as a (001) film at 0% biaxial strain: the share changes", "perovskite SrTiO₃ with 1 Ba for Sr in 4 formula units, as a (001) film under biaxial strain: the strain changes", "perovskite SrTiO₃ with 1 Ba for Sr in 4 formula units, as a (hkl) film at 0% biaxial strain: the film's plane changes", "perovskite SrTiO₃ with n times 1 Ba for Sr, in the lowest arrangement found, as a (001) film at 0% biaxial strain: the share changes"], "method": "Plane-wave PAW DFT in VASP 6.6.1 (a patched build, r10), at 0 K and without spin, in a neutral periodic cell, Sr₃BaTi₄O₁₂. It has a cutoff of 600 eV, mostly the GW potentials, a correction for Pulay stress, and 16 k-points, moved a quarter of a step off Γ. The learned potential PET-MAD searched for distortions from 33 shaken starts, and PBEsol relaxed its lowest 2 minima and went on from the lowest. Each functional relaxed the atoms and the lattice itself, and went on downhill wherever a vibration at Γ was unstable, alone or with a strain, whose stiffness was taken from the learned potential. So only distortions with this cell's period were tried. The film is a bulk cell with no surfaces, which can stretch and shear out of its plane. Its strain is counted from the stress-free cell's lattice in the same functional, made cubic at its own volume, and is positive in tension. Force constants are by central differences: along all 57 directions in PBEsol, and along the soft and polar ones (11 in r²SCAN+rVV10 and 12 in the LDA) in the others, with PBEsol's between the rest. Optical permittivities and Born charges are by perturbation theory, which VASP doesn't have for meta-GGAs. So each permittivity that is labelled r²SCAN+rVV10 has that functional's structure and forces, but PBEsol's optical part and Born charges on that structure. For fields of 1 MV/cm, the atoms are relaxed at fixed strain under the field's forces on their zero-field Born charges, with the symmetry that the field leaves. Gaps are on a finer mesh through Γ. A hybrid's is for the r²SCAN+rVV10 structure, as PBEsol's gap there plus the hybrid's change from it on a coarse mesh. The dielectric-dependent hybrid is PBE0 with its share of exact exchange set to 1 over PBEsol's mean optical permittivity there.", "definitions": "Permittivities are relative and at fixed strain, for one domain with classical ions at 0 K, and have no part from moving walls, hopping defects or carriers. a, b and c are the conventional axes of the ideal perovskite structure, as this cell deforms them. Where it shears them, values along a, b and c are along the three perpendicular directions that lie nearest to them. A mean is a third of the trace. A numerical range is for every force constant being 0.1 eV/Å² stiffer or softer, and a permittivity is given as over a value where a direction that carries a dipole is too flat to resolve. The permittivity between two fields is the change in electric displacement over the change in field, each applied to the relaxed cell. An axis's soft mode is the lowest transverse vibration that gives at least a tenth of the ions' permittivity along it, or else the one that gives most. Where several give about a tenth, a slight change in the forces can change which that is. Even with no strain, a film's plane can split equal vibrations, and so their share. A negative frequency is an imaginary one. A polar distortion is one that allows a polarisation which the ions on their ideal sites wouldn't, and may be only a dopant's off-centring. Shifts are from the nearest ideal sites, less the anions' mean shift. Their polarisation has no part from the electrons, and includes that of the atoms that move around a dopant or vacancy, which isn't ferroelectricity. Space groups hold within 0.012 Å, and coordinations are Hoppe's effective ones. A cell's framework is the bonds of the cations on Ti's sites, up to 1.3 times each one's mean length. The cell counts as its phase while it keeps most of the ideal framework's bonds, gains few others, and keeps roughly its shape, so it may be tilted, distorted, or rebuilt around a dopant.", "known_errors": ["Against measurements, where the first method is judged by marks that were set beforehand. In these checks alone, a cell with any polar distortion counts as having a 1/ε of 0, since none of the measured crystals is ferroelectric.", "1/ε of titanates and KTaO₃ at room temperature, in r²SCAN+rVV10, PBEsol and the LDA: 5 values are off by a mean 46%, 61% and 32%, or with signs −43%, −61% and −12% (mark 20%). That misses. Scored again afterwards, with each polar cell's own permittivity: 5 values are off by a mean 36%, 42% and 32%, or with signs −33%, −41% and −12%.", "1/ε of rutile, titanates and BaZrO₃ under 50 K, in r²SCAN+rVV10, PBEsol and the LDA: 6 values are off by a mean 32%, 49% and 31%, or with signs −27%, −49% and −2.7% (mark 20%). That misses.", "1/ε between undoped oxides or their axes, in r²SCAN+rVV10, PBEsol and the LDA: 20 changes are off by 23%, 24% and 26% of their mean size (mark 50%); the sign is right in 20, 20 and 20 of 20 (mark 80%). That passes. Scored again afterwards, with each polar cell's own permittivity: 20 changes are off by 24%, 26% and 26% of their mean size; the sign is right in 20, 19 and 20 of 20.", "1/ε with doping or alloying, in rutile, perovskites and MgO, where Al in rutile has only a sign, in r²SCAN+rVV10, PBEsol and the LDA: 7 changes are off by 132%, 122% and 136% of their mean size (mark 50%); the sign is right in 8, 5 and 7 of 10 (mark 80%). That misses. Scored again afterwards, with each polar cell's own permittivity: 7 changes are off by 62%, 72% and 63% of their mean size; the sign is right in 8, 6 and 7 of 10.", "Whether a crystal, alloy or strained film is ferroelectric when cold, in r²SCAN+rVV10, PBEsol and the LDA: it's right in 17, 15 and 17 of 19 (mark 80%). That passes.", "Anatase's soft mode under strain, with no measurement on strained rutile, in r²SCAN+rVV10, PBEsol and the LDA: 3 changes are off by 113%, 121% and 62% of their mean size (mark 50%); the sign is right in 3, 3 and 3 of 3 (mark 100%). That misses.", "SrTiO₃'s permittivity between ±1 MV/cm at room temperature, from a fit that is probably extrapolated, and which of two directions in rutile a field lowers more, in r²SCAN+rVV10, PBEsol and the LDA: 1 value is off by 39%, 54% and 17%, or with signs 39%, 54% and 17% (mark 30%); the sign is right in 1, 1 and 1 of 1 (mark 100%). That misses.", "Undoped oxides' soft modes at room temperature, in r²SCAN+rVV10, PBEsol and the LDA: 11 values are off by a mean 17%, 27% and 15%, or with signs −14%, −27% and −9% (mark 15%). That misses.", "Lattice constants from rutile to RuO₂, IrO₂ and SnO₂, in r²SCAN+rVV10, PBEsol and the LDA: 6 changes are off by 10%, 17% and 16% of their mean size (mark 20%); the sign is right in 6, 6 and 6 of 6 (mark 100%). That passes.", "Undoped oxides' lattice constants at room temperature, in r²SCAN+rVV10, PBEsol and the LDA: 12 values are off by a mean 0.2%, 0.3% and 1.2%, or with signs −0.2%, −0.3% and −1.2% (mark 0.5%). That passes.", "Undoped oxides' optical permittivity, which for the first method is PBEsol's on its structure, in r²SCAN+rVV10, PBEsol and the LDA: 7 values are off by a mean 15%, 16% and 15%, or with signs 15%, 16% and 15% (mark 10%). That misses.", "Undoped oxides' gaps, mostly optical ones, in HSE06, the dielectric-dependent hybrid, r²SCAN+rVV10, PBEsol and the LDA: 18 values are off by a mean 8%, 6%, 29%, 42% and 40%, or with signs −2.6%, 3.0%, −29%, −42% and −40% (mark 10%); 11 changes are off by 38%, 20%, 38%, 48% and 43% of their mean size (mark 50%); the sign is right in 10, 11, 10, 9 and 10 of 11 (mark 80%). That passes.", "Undoped SrTiO₃ is slightly ferroelectric here in r²SCAN+rVV10 and PBEsol, but not in the LDA, so a change that undoes this can raise its permittivity. The real crystal isn't polar even when cold, because of its ions' quantum motion, which is left out here.", "A ferroelectric cell's permittivity is that of one frozen domain. So a dopant or strain that makes it more polar can lower it here, and yet raise it at room temperature, by bringing the Curie point nearer. No such permittivity has a check against measurements.", "A finer k-mesh moved a soft mode's force constant by up to 0.1 eV/Å² in rutile, anatase and SrTiO₃, which is about 3% of a permittivity of 100, and 30% of one of 1,000. Equivalent axes can differ by as much. Four cases were repeated whole on finer meshes, which moved their gaps by under 1%.", "In the first 63 repeats in Quantum ESPRESSO, with other potentials, PBEsol's 1/ε differed by a median 3%. Soft crystals differed more: KTaO₃'s permittivity was about 330 here and 2,500 there, and BaO's 109 and 75.", "A doped cell is one arrangement, and not an average over them. So the arrangement, and the cell's shape, can decide the sign of a change, and of a trend with the share.", "The learned potential slightly favours polar forms. Of the first 135 cells that were searched again from another seed, two ended lower, by 1 and 4 meV per formula unit. "], "doubts": ["Some of these results are doubtful; see the notes after them."], "static_permittivity_normal_to_the_film": {"r²SCAN+rVV10": 249, "PBEsol": 210, "LDA": 560}, "static_permittivity_along_a_b_c": {"r²SCAN+rVV10": [199, 199, 249], "PBEsol": [176, 176, 210], "LDA": [397, 397, 560]}, "mean_static_permittivity": {"r²SCAN+rVV10": 215, "PBEsol": 187, "LDA": 452}, "principal_static_permittivities": {"r²SCAN+rVV10": [114, 247, 285], "PBEsol": [100.0, 219, 243], "LDA": [261, 490, 600]}, "optical_permittivity_along_a_b_c": {"PBEsol on the r²SCAN+rVV10 structure": [6.19, 6.19, 6.24], "PBEsol": [6.14, 6.14, 6.19], "LDA": [6.32, 6.32, 6.35]}, "normal to the film": {"static_permittivity's_numerical_range": {"r²SCAN+rVV10": [226, 277], "PBEsol": [193, 231], "LDA": [460, 720]}, "permittivity_between_fields_of_±1_MV_per_cm": {"r²SCAN+rVV10": 253, "PBEsol": 267, "LDA": 236}, "polarisation_gained_in_each_field_uC_per_cm2": {"r²SCAN+rVV10": [34.52, 10.14], "PBEsol": [37.49, 9.69], "LDA": [13.74, 27.93]}, "energy_stored_in_each_field_J_per_cm3": {"r²SCAN+rVV10": [4.0, 4.12], "PBEsol": [3.77, 4.06], "LDA": [5.06, 4.93]}}, "soft_mode_along_a_b_c_per_cm": {"r²SCAN+rVV10": [89, 89, 89], "PBEsol": [88, 88, 88], "LDA": [68, 68, 62]}, "its_share_of_the_ions'_permittivity": {"r²SCAN+rVV10": [0.13, 0.13, 0.77], "PBEsol": [0.11, 0.11, 0.61], "LDA": [0.57, 0.57, 0.9]}, "the_cell's_lowest_and_highest_optical_vibration_per_cm": {"PBEsol": [34, 814]}, "gap_eV": {"r²SCAN+rVV10": 2.4, "PBEsol": 2.03, "LDA": 1.9, "HSE06": 3.51, "dielectric-dependent hybrid": 3.45}, "dielectric-dependent_hybrid's_share_of_exact_exchange": 0.161, "space_group": {"r²SCAN+rVV10": "Pm, with a polar distortion", "PBEsol": "Pm, with a polar distortion", "LDA": "Pm, with a polar distortion"}, "a_b_c_A": {"r²SCAN+rVV10": [3.924, 3.924, 3.922], "PBEsol": [3.918, 3.918, 3.916], "LDA": [3.879, 3.879, 3.878]}, "angles_deg": {"r²SCAN+rVV10": [89.9, 89.9, 90.0], "PBEsol": [89.9, 89.9, 90.0], "LDA": [90.0, 90.0, 90.0]}, "volume_per_formula_unit_A3": {"r²SCAN+rVV10": 60.4, "PBEsol": 60.11, "LDA": 58.36}, "mean_polar_shift_of_Ti_along_a_b_c_A": {"r²SCAN+rVV10": [-0.058, -0.058, -0.052], "PBEsol": [-0.064, -0.064, -0.059], "LDA": [-0.037, -0.037, 0.029]}, "polarisation_of_the_ions'_shifts_by_formal_charges_uC_per_cm2": {"r²SCAN+rVV10": 14.0, "PBEsol": 16.1, "LDA": 9.2}, "mean_angle_at_the_anions_that_join_octahedra_deg": {"r²SCAN+rVV10": 175.4, "PBEsol": 174.8, "LDA": 176.8}, "as_a_film": {"normal_along_a_b_c": [0.0, 0.0, 1.0], "mean_stress_in_the_plane_GPa": {"r²SCAN+rVV10": -0.1, "PBEsol": -0.1, "LDA": -0.1}, "energy_over_the_stress-free_cell_meV_per_formula_unit": {"r²SCAN+rVV10": 0.0, "PBEsol": 0.1, "LDA": 0.0}}, "what_explains_them_in_r²SCAN+rVV10": {"by_element": {"Ba": {"mean_bond_A": 2.796, "shortest_bond_A": 2.738, "coordination": 12.0, "largest_shift_A": 0.05, "mean_PBEsol_born_charge_along_a_b_c_e": [2.76, 2.76, 2.74]}, "Sr": {"mean_bond_A": 2.763, "shortest_bond_A": 2.69, "coordination": 11.9, "largest_shift_A": 0.08, "mean_PBEsol_born_charge_along_a_b_c_e": [2.57, 2.57, 2.57]}, "Ti": {"mean_bond_A": 1.952, "shortest_bond_A": 1.891, "coordination": 5.8, "largest_shift_A": 0.11, "mean_PBEsol_born_charge_along_a_b_c_e": [6.93, 6.93, 7.01]}, "O": {"largest_shift_A": 0.05, "mean_PBEsol_born_charge_along_a_b_c_e": [-3.18, -3.18, -3.21]}}, "framework's_bonds": {"ideal": 24, "lost": 0, "new": 0}, "valence_edge": {"over_the_mean_potential_at_the_oxygen_cores_eV": 122.19, "elements'_shares": {"O": 0.99}}, "conduction_edge": {"over_the_mean_potential_at_the_oxygen_cores_eV": 124.59, "elements'_shares": {"Ti": 0.92, "O": 0.05}}}, "changes": {"from": "perovskite SrTiO₃ with 1 Ba for Sr in 4 formula units, stress-free", "1000 over the mean static permittivity": {"r²SCAN+rVV10": 0.8, "PBEsol": 0.8, "LDA": 1.4, "methods_agree_on_the_sign": "yes"}, "the gap, in eV": {"r²SCAN+rVV10": 0.02, "PBEsol": 0.02, "LDA": 0.02, "HSE06": 0.02, "dielectric-dependent hybrid": 0.02, "methods_agree_on_the_sign": "too close to tell"}}, "r²SCAN+rVV10_structure": {"cell_A": [[3.924, 3.924, 0.0], [3.924, -3.924, 0.0], [-0.007, -0.007, -7.844]], "fractional_positions": {"Ba": "0.9971 0.0000 0.5014", "Sr": "0.9938 0.0000 0.0026; 0.4931 0.5000 0.5032; 0.4936 0.5000 0.0025", "Ti": "0.9904 0.5000 0.7569; 0.9898 0.5000 0.2517; 0.4909 0.0000 0.7569; 0.4903 0.0000 0.2518", "O": "0.0037 0.5000 0.4970; 0.0074 0.5000 0.9979; 0.2574 0.2517 0.7514; 0.5037 0.0000 0.4970; 0.2570 0.2512 0.2444; 0.5041 0.0000 0.9979; 0.2574 0.7483 0.7514; 0.2570 0.7488 0.2444; 0.7531 0.2525 0.7531; 0.7531 0.7475 0.7531; 0.7536 0.2522 0.2427; 0.7536 0.7478 0.2427"}}, "notes_on_the_results": {"doubts": ["In the LDA a vibration that carries a dipole is so soft that the static permittivity normal to the film is uncertain by more than 20%.", "The functionals differ more than twofold on the static permittivity normal to the film.", "The dopants have one of several orientations to the film, the same at every strain. In the stress-free cell, PBEsol's permittivity is 383 normal to this plane, and 145 to 383 over the planes that are equivalent without dopants or distortions.", "In r²SCAN+rVV10, PBEsol and the LDA a field of 1 MV/cm seems to switch the cell to another polarisation or form, which may even lie slightly lower, so the permittivity between the fields includes that jump, and may not be reversible.", "In r²SCAN+rVV10, PBEsol and the LDA the cell is polar, so its permittivity may be a frozen ferroelectric's, and far from that at room temperature.", "In the LDA a vibration is so flat that the space group, and the directions of any tilts or polarisation, aren't settled."]}, "run_times": ["a search with the learned potential PET-MAD, 2 runs (20 atoms): 78 to 89 s each on 16 vCPUs (AMD EPYC, Intel Xeon).", "PBEsol relaxation in VASP, 5 runs (20 atoms): 145 to 312 s each on 16 vCPUs (AMD EPYC).", "PBEsol forces on displaced atoms in VASP, 8 runs (20 atoms): 679 to 1,272 s each on 16 vCPUs (AMD EPYC, Intel Xeon).", "r²SCAN+rVV10 relaxation in VASP, 2 runs (20 atoms): 1,082 to 1,123 s each on 16 vCPUs (AMD EPYC, Intel Xeon).", "PBEsol permittivity and Born charges by perturbation theory in VASP, 3 runs (20 atoms): 1,034 to 1,253 s each on 16 vCPUs (Intel Xeon).", "r²SCAN+rVV10 forces on displaced atoms in VASP, 7 runs (20 atoms): 598 to 1,230 s each on 16 vCPUs (AMD EPYC, Intel Xeon).", "r²SCAN+rVV10 relaxation under constant forces in VASP, 3 runs (20 atoms): 903 to 1,366 s each on 16 vCPUs (AMD EPYC, Intel Xeon).", "r²SCAN+rVV10 levels on a fine mesh in VASP (20 atoms): 427 s on 16 vCPUs (AMD EPYC).", "PBEsol relaxation under constant forces in VASP, 2 runs (20 atoms): 321 to 417 s each on 16 vCPUs (AMD EPYC, Intel Xeon).", "PBEsol levels on a fine mesh in VASP, 3 runs (20 atoms): 143 to 269 s each on 16 vCPUs (AMD EPYC).", "LDA relaxation in VASP, 2 runs (20 atoms): 547 to 676 s each on 16 vCPUs (AMD EPYC).", "LDA forces on displaced atoms in VASP, 3 runs (20 atoms): 169 to 994 s each on 16 vCPUs (AMD EPYC, Intel Xeon).", "LDA permittivity and Born charges by perturbation theory in VASP (20 atoms): 942 s on 16 vCPUs (AMD EPYC).", "LDA relaxation under constant forces in VASP, 2 runs (20 atoms): 592 to 636 s each on 16 vCPUs (AMD EPYC, Intel Xeon).", "LDA levels on a fine mesh in VASP (20 atoms): 172 s on 16 vCPUs (AMD EPYC).", "HSE06 single point in VASP, 2 runs (20 atoms): 311 to 362 s each on 32 vCPUs (AMD EPYC, Intel Xeon).", "dielectric-dependent hybrid single point in VASP (20 atoms): 401 s on 32 vCPUs (AMD EPYC)."]}